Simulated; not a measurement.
{"formula": "SrCoPaO5", "space_group": "C2/c", "property": "electric field gradients and quadrupole couplings", "method": {"name": "r²SCAN+U (U = 2.3 eV on Co)", "program": "dft", "known_error": "In our tests on 74 crystals, none a known magnet or with a U, 83 quadrupole couplings lay typically 10% from the measured ones, but small ones can be far off, and in four salts with nearly degenerate d orbitals Fe's Mössbauer splittings were mostly 1.6 to 3 times too large."}, "notes": ["The gradients are for atoms at rest. Vzz is the tensor's principal value of largest size. A coupling is the size of eQVzz/h, for the isotope's tabulated quadrupole moment Q (Stone, IAEA, INDC(NDS)-0833, 2021). A site's number counts its element's sites in the structure's order.", "Spin–orbit coupling is left out, which can move the gradients at and beside Pa. In our tests it moved some heavy elements' by next to nothing, and Bi's in Bi₂Se₃ by over half.", "The gradients are those of the magnetic state, whose order, uneven filling of the orbitals or slight distortion can give a site a gradient or an asymmetry that the structure's symmetry forbids. Where it makes a site's atoms differ, the largest is given. An NQR line leaves out the hyperfine field of that order, which would split it.", "The remaining notes are on the crystal's structure and ground state.", "Few compounds of Pa have been made, so a missing competing phase is likelier than usual.", "In our tests on oxides, the gap in r²SCAN with a U missed measured ones by 0.5 eV on average, and was about as often too wide as too narrow.", "r²SCAN+U can choose the wrong magnetic order, or give one to a crystal that really has none."], "caution": "The crystal's structure or ground state is in some doubt; see the notes after the results.", "values": {"sites": {"Sr": {"Vzz_1e21_V_per_m2": 13.2, "asymmetry": 0.37, "isotope": "87Sr", "quadrupole_coupling_size_MHz": 97.4, "highest_NQR_line_MHz": 16.1}, "Co": {"Vzz_1e21_V_per_m2": 15.2, "asymmetry": 0.6, "Vzz_axis": "along b", "isotope": "59Co", "quadrupole_coupling_size_MHz": 155, "highest_NQR_line_MHz": 31.9}, "Pa": {"Vzz_1e21_V_per_m2": null}, "O1": {"Vzz_1e21_V_per_m2": -0.66, "asymmetry": 0.21, "isotope": "17O", "quadrupole_coupling_size_MHz": 0.41, "highest_NQR_line_MHz": 0.122}, "O2": {"Vzz_1e21_V_per_m2": 3.4, "asymmetry": 0.55, "isotope": "17O", "quadrupole_coupling_size_MHz": 2.1, "highest_NQR_line_MHz": 0.6}, "O3": {"Vzz_1e21_V_per_m2": 3.58, "asymmetry": 0.58, "isotope": "17O", "quadrupole_coupling_size_MHz": 2.22, "highest_NQR_line_MHz": 0.628}}}, "structure": {"cell": {"a": 7.016, "b": 9.771, "c": 7.875, "beta": 112.04}, "sites": [["Sr", "4e", 0, 0.3375, 0.25], ["Co", "4e", 0, 0.6802, 0.25], ["Pa", "4a", 0, 0, 0], ["O", "4e", 0, 0.0867, 0.25], ["O", "8f", 0.1045, 0.2025, 0.6181], ["O", "8f", 0.1766, 0.4449, 0.9125]], "relaxed_in": "r²SCAN+U (U = 2.3 eV on Co)", "starting_structure": "a calculated one from the Alexandria database"}, "ground_state": {"method": "r²SCAN+U", "program": "dft", "energy_above_hull_meV_per_atom": 124, "magnetic_order": "antiferromagnetic"}, "notes_on_the_results": {"notes": ["In 10²¹ V/m², Vzz comes out as +25.7 (asymmetry 0.77) at Pa. That isn't given as a value, since the f shell may be partly filled, and this calculation can't be relied on for which of its orbitals are filled.", "By Löwdin's projections, Co's d orbitals hold 6.93 electrons, and dxy + dx²−y² − (dxz + dyz)/2 − dz² is +0.61, with z along the axis of Vzz. These counts move charge from anions to cations, so they compare only between sites with like neighbours, and to about 0.03 electron. A positive imbalance makes Vzz more positive, but uneven p orbitals, which aren't counted, often outweigh it.", "The remaining notes are on the crystal's structure and ground state.", "The electrons with a U may settle in several states, and this is the lowest that a search found in this cell."]}, "run_times": {"this_property": ["r²SCAN+U single point with electric field gradients (32 atoms, 80 k-points, spin-polarised): 89 s on 16 vCPUs (Intel Xeon).", "r²SCAN+U single point (32 atoms, 80 k-points, spin-polarised): 2.3 min on 16 vCPUs (Intel Xeon).", "Together these used 61 vCPU-minutes."]}}